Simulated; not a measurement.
{"formula": "Pd2RuTe6", "space_group": "Pnnm", "property": "Bader charges", "method": {"name": "r²SCAN+rVV10, with Bader's analysis of the density", "program": "our DFT code", "known_error": "In our tests on over 100 crystals, our DFT code's and VASP's mean charges of an element differed by 0.01 e in the median, and by about 0.3 e at most, in perchlorates, where our DFT code's match a calculation with all the electrons."}, "notes": ["Sites are numbered by element in the order of the structure's list, and are given only where an element's atoms differ by 0.05 e or more.", "A Bader charge is not an oxidation state: in a salt it's usually smaller, and in an alloy it also counts how the atoms share the space.", "Our own script averages the atoms' charges, and gives any maximum of the density on a bond between two like atoms of a non-metal or metalloid to those atoms.", "Electrons between the atoms, as in an electride, count as an atom's unless the density has a maximum there.", "The values leave out spin–orbit coupling."], "structure": {"cell": {"a": 5.263, "b": 7.003, "c": 11.865}, "sites": [["Pd", "4e", 0, 0, 0.1742], ["Ru", "2c", 0, 0.5, 0], ["Te", "4g", 0.2696, 0.1807, 0], ["Te", "8h", 0.2281, 0.1822, 0.3477]], "relaxed_in": "r²SCAN+rVV10", "starting_structure": "a calculated one from the Alexandria database"}, "values": {"mean_charges_e": {"Pd": -0.18, "Ru": -0.05, "Te": 0.07}, "charges_of_unlike_sites_e": {"Te1": 0.12, "Te2": 0.04}, "mean_basin_volumes_Å3": {"Pd": 18.7, "Ru": 17.6, "Te": 27.3}}, "ground_state": {"method": "r²SCAN+rVV10", "program": "our DFT code", "energy_above_hull_meV_per_atom": 79, "magnetic_order": "none"}, "run_times": {"this_property": ["Our DFT code, r²SCAN+rVV10 single point with Bader charges (18 atoms, 210 k-points): 40 s on 16 vCPUs (Intel Xeon)."]}}